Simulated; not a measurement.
{"formula": "BaAl(BO3)F2", "space_group": "P-62c", "property": "orbital make-up of the electronic states", "method": {"name": "r²SCAN, with Löwdin's projections of the states", "program": "our DFT code", "known_error": "In our tests on 61 crystals, our DFT code and VASP agreed within 0.05 eV on a centre and 1 point on a share nine times in ten, but another choice of orbitals often changes a share by 10 to 60% of itself, and typically moves a centre by 0.1 eV, or by 0.3 for an early metal's d and 0.7 for a metal's p."}, "notes": ["Our DFT code projects the states on free atoms' orbitals, made orthogonal by Löwdin's method, and our own script averages over energy, so counts and shares are approximate.", "A shell's centre is the mean energy of the middle 80% of its filled states, over all its element's atoms, and its marks are the means around their 10% and 90% points. Its count includes its share of the bonds, so a formally empty shell has one too.", "What a shell has below the lowest energy that is counted, as in the 2s bands of N, O and F, is left out, so its count can be short.", "Energies are from the valence-band top, and states are counted down to −12 eV, or −17 for Ba 5p. A shell may have gaps between its marks, so its centre is a mean and needn't be a level. Weight in a distant band can pull a mark far out, and the centre too.", "The shares of the highest filled and the lowest empty state are means over any states that are degenerate with them. Those within 0.3 eV can differ, since a flatter band nearby can outweigh that state.", "The empty d shell of Ba is projected on for the shares, and not for the counts.", "The d shell of Ba is wide enough to take in part of the neighbours' states, so its weight in the filled states can be too high.", "These states are calculated without spin–orbit coupling, which would split Ba 5p.", "The remaining notes are on the crystal's structure and ground state.", "The gap in r²SCAN is typically 20 to 30% too narrow, by our tests."], "caution": "Some of these results are doubtful; see the notes after them.", "structure": {"cell": {"a": 4.887, "c": 9.372}, "sites": [["Ba", "2a", 0, 0, 0], ["Al", "2c", "1/3", "2/3", 0.25], ["B", "2d", "2/3", "1/3", 0.25], ["O", "6h", 0.3829, 0.0555, 0.25], ["F", "4f", "1/3", "2/3", 0.0538]], "relaxed_in": "r²SCAN", "starting_structure": "a measured one from the Crystallography Open Database"}, "values": {"filled_shells": {"Ba 5p": {"electrons_per_atom": 5.9, "centre_eV": -9.63, "lower_mark_eV": -9.7, "upper_mark_eV": -8.6}, "Al 3p": {"electrons_per_atom": 0.6, "centre_eV": -3.99, "lower_mark_eV": -7.0, "upper_mark_eV": -1.3}, "B 2p": {"electrons_per_atom": 1.1, "centre_eV": -3.75, "lower_mark_eV": -5.3, "upper_mark_eV": -1.8}, "O 2p": {"electrons_per_atom": 5.1, "centre_eV": -2.09, "lower_mark_eV": -5.5, "upper_mark_eV": -0.2}, "F 2p": {"electrons_per_atom": 5.7, "centre_eV": -2.72, "lower_mark_eV": -4.2, "upper_mark_eV": -1.4}}, "shares_within_0.3_eV_of_the_valence_band_top_percent": {"O 2p": 87, "F 2p": 9, "Ba 5d": 1, "Al 3p": 1, "the rest": 3}, "shares_within_0.3_eV_of_the_conduction_band_bottom_percent": {"Ba 5d": 2, "O 2p": 2, "Al 3p": 1, "F 2p": 1, "the rest": 95}, "shares_of_the_highest_filled_state_percent": {"O 2p": 92, "F 2p": 4, "Al 3p": 1, "Ba 5d": 1, "the rest": 2}, "shares_of_the_lowest_empty_state_percent": {"Ba 5d": 1, "O 2p": 1, "the rest": 98}}, "ground_state": {"method": "r²SCAN", "program": "our DFT code", "energy_above_hull_meV_per_atom": 0, "magnetic_order": "none"}, "notes_on_the_results": {"notes": ["The highest energy at which Ba 5p holds most of the states is −9.47 eV, and the next band begins 3.00 eV above that.", "The rest of the states lies in shells that aren't named, such as most elements' outer s, or in no orbital, as between the atoms. At the conduction-band bottom it is so large that the named shells are a poor description. Most metals' empty p shells aren't projected on, so their neighbours' counts and shares take in part of that weight.", "The remaining notes are on the crystal's structure and ground state.", "The crystal's relaxation began in space group P-6 with 16 atoms in the primitive cell, and ended within 0.03 Å of the higher symmetry of space group P-62c."]}, "run_times": {"this_property": ["Our DFT code, r²SCAN single point with density of states, 2 runs (16 atoms, 108 k-points, 1,014-point k-mesh for the density of states): 20 to 22 s each on 16 vCPUs (AMD EPYC).", "Of these, the runs added for the analysis of the shells used 5.9 vCPU-minutes.", "Of these, the runs added for the analysis of the band edges used 5.3 vCPU-minutes."]}}